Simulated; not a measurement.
{"formula": "Ti3Fe5", "space_group": "P4/mmm", "property": "magnetic ground state among collinear orders", "method": {"name": "r²SCAN", "program": "dft", "known_error": "On metals of V to Ni other than oxides and halides in our tests, it told rightly whether a magnet has a net moment or is an antiferromagnet in 82 of 96, made strong magnets' net moments 14% too large on average, and gave moments to 13 of 22 that have no magnetic order. Its competing phases and elements may have used any of our builds. Put on one zero, their energies agreed within 0.13 meV per atom in nine of ten, but about one magnetic run in fifty ended in another state."}, "notes": ["The moments are spins alone, and a site's is that within a sphere whose radius is about 0.4 of its atom's shortest bond.", "A label such as Ti1 counts that element's sites, in the structure's order.", "Moments that are too large can reverse the polarisation's sign, as they do in iron.", "r²SCAN puts the magnetic metals Cr, Fe and Co too low in energy beside many of their compounds, so one that has been made can seem unstable, most of all where that element is among its competing phases.", "In our tests r²SCAN made most magnetic metals' net moments too large, a few by over half. A weak moment can be several times too large, and even a large one may not be real."], "caution": "Some of these results are doubtful; see the notes after them.", "values": {"magnetic_order": "ferrimagnetic", "kind_of_order_is_decided_in_this_method": true, "net_moment_μB_per_formula_unit": 7.5, "magnetisation_T": 0.83, "site_moments_μB": {"Ti1": -0.88, "Ti2": -0.82, "Fe1": 1.51, "Fe2": 2.58, "Fe3": 2.53}, "spin_polarisation_at_fermi_level_percent": -20, "list_of_orders": [{"order": "parallel spins on Fe1, Fe2 and Fe3 with Ti1 and Ti2 opposed", "energy_meV_per_magnetic_atom": 0}, {"order": "spins opposed in none of the Fe2–Fe3 pairs at 2.49 Å, all of the Fe3–Fe3 pairs at 3.06 Å and none of the Fe2–Fe2 pairs at 6.07 Å", "energy_meV_per_magnetic_atom": 18.2}, {"order": "spins opposed in none of the Fe2–Fe3 pairs at 2.49 Å, all of the Fe3–Fe3 pairs at 3.06 Å and all of the Fe2–Fe2 pairs at 6.07 Å (2.6 μB on only 4/5 of the Fe)", "energy_meV_per_magnetic_atom": 38}, {"order": "spins opposed in all of the Fe2–Fe3 pairs at 2.49 Å, none of the Fe3–Fe3 pairs at 3.06 Å and none of the Fe2–Fe2 pairs at 6.07 Å", "energy_meV_per_magnetic_atom": 365}]}, "structure": {"cell": {"a": 2.991, "c": 11.766}, "sites": [["Ti", "1a", 0, 0, 0], ["Ti", "2h", 0.5, 0.5, 0.3751], ["Fe", "1b", 0, 0, 0.5], ["Fe", "2g", 0, 0, 0.2421], ["Fe", "2h", 0.5, 0.5, 0.1301]], "relaxed_in": "r²SCAN", "starting_structure": "a calculated one from the Alexandria database"}, "ground_state": {"method": "r²SCAN", "program": "dft", "energy_above_hull_meV_per_atom": 76}, "notes_on_the_results": {"notes": ["By their coarse meshes of k-points, the list's energies can be several meV off.", "The polarisation is averaged over about 0.1 eV, and is negative since it favours the minority spin.", "This is the lowest state found from 32 collinear starts. The list's distances and energies, per Fe, are from rougher runs with fewer k-points, on the structure relaxed from parallel spins. With the two compared states relaxed and with the full k-points, the best other state whose large spins aren't parallel lies 18.4 meV per Fe higher. The list leaves out further states, from +197 up."]}}